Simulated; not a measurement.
{"formula": "Cs5P5Se12", "space_group": "P-4", "property": "refractive index and optical absorption", "method": {"name": "r²SCAN+rVV10 by independent particles, moved to HSE06's gap, without excitons, local fields, phonons or spin–orbit coupling", "program": "dft", "known_error": "In our tests on 54 crystals with direct gaps over 1.2 eV, it missed the refractive index measured below the gap by 3% on average, while Abbe numbers were about a quarter too high, and absorption near the edge was often only half the measured."}, "notes": ["Local fields, which are strong in a molecule or a molecular ion, would lower the index most along its bonds, and can halve the birefringence.", "The onsets share the error of HSE06's gap. In our tests on 150 semiconductors to which it gave 1 to 4 eV, HSE06 missed the measured gap by 0.3 eV on average, and was up to about 1 eV too narrow in ionic ones.", "The remaining notes are on the crystal's structure and ground state.", "The gap in r²SCAN+rVV10 is typically 20 to 30% too narrow, by our tests."], "values": {"refractive_index_at_long_wavelengths": 2.34, "electronic_permittivity": 5.48, "refractive_index_at_589_nm": 2.57, "refractive_index_at_589_nm_by_polarisation": {"across c": 2.61, "along c": 2.49}, "birefringence_at_long_wavelengths": 0.046, "birefringence_at_589_nm": 0.121, "abbe_number": null, "onset_of_direct_absorption_at_1_per_μm_eV": 2.51, "onset_above_band_gap_eV": 0.3, "onset_of_direct_absorption_at_10_per_μm_eV": 2.83, "direct_absorption_at_589_nm_per_μm": 0, "efficiency_of_an_ideal_solar_cell_0.5_μm_thick_by_direct_absorption_percent": 11.1}, "structure": {"cell": {"a": 13.877, "c": 7.524}, "sites": [["Cs", "2e", 0, 0, 0.2478], ["Cs", "4h", 0.0334, 0.3239, 0.2541], ["Cs", "4h", 0.3141, 0.3455, 0.7299], ["P", "2g", 0, 0.5, 0.7555], ["P", "4h", 0.1132, 0.7444, 0.7469], ["P", "4h", 0.2016, 0.6066, 0.7328], ["Se", "4h", 0.0352, 0.314, 0.7487], ["Se", "4h", 0.1301, 0.5209, 0.9577], ["Se", "4h", 0.1487, 0.8231, 0.5071], ["Se", "4h", 0.151, 0.816, 0.9925], ["Se", "4h", 0.1629, 0.5335, 0.4888], ["Se", "4h", 0.3508, 0.6292, 0.782]], "relaxed_in": "r²SCAN+rVV10", "starting_structure": "a measured one from the Crystallography Open Database"}, "ground_state": {"method": "r²SCAN+rVV10", "program": "dft", "energy_above_hull_meV_per_atom": 0, "magnetic_order": "none"}, "notes_on_the_results": {"notes": ["Every transition is moved up by 0.54 eV, which makes the least direct gap 2.40 eV, as in HSE06. The band gap in HSE06 is 2.21 eV, and without phonons nothing is absorbed between the two.", "The transition across r²SCAN+rVV10's least direct gap, at Γ, is forbidden or nearly so: its Kane energy 2|p|²/m is under 0.01 eV. The first transition at that point whose mean Kane energy is 1 eV or more lies 0.50 eV higher.", "Some polarisation reaches 1 per μm at 2.49 eV, and at 2.65 eV all of them do, a spread of 0.16 eV. By axis, it is first reached at 2.49 eV across c and 2.65 eV along c.", "Up to 9 eV, the mean ε₂, smoothed by 0.1 eV, has peaks of 6.4 at 4.8 eV and 6.6 at 7.5 eV.", "The mean index rises by 0.3331 from 656 to 486 nm, for an Abbe number of 4.7, which doesn't count, since the crystal absorbs at or near those wavelengths.", "Sunlight (AM1.5G) offers 10.4 mA/cm² above the band gap of 2.21 eV, of which a film 500 nm thick on a mirror, with no reflection at its front, absorbs 6.4 by direct transitions. With only the radiative loss of a perfect absorber with that gap, a film's efficiency would be 11.1%."]}, "run_times": {"this_property": ["HSE06 single point with band energies (44 atoms, 4 k-points, bands at 4 k-points): 76 s on 32 vCPUs (AMD EPYC).", "r²SCAN+rVV10 single point with independent-particle optics, 2 runs (44 atoms, 12 k-points): 51 s (1 k-point for the optics, 85 empty bands) and 30 min (248 empty bands, k·p interpolation between the k-points) on 16 vCPUs.", "Together these used 9.0 vCPU-hours."]}}